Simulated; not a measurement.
{"formula": "CuZn4Al", "space_group": "Fmmm", "property": "relaxed structure and formation energy", "method": {"name": "r²SCAN", "program": "dft", "known_error": "On alloys and other crystals with few anions or none in our tests, it missed measured formation enthalpies by 0.05 eV per atom and volumes by 1.5% on average. Its competing phases and elements may have used any of our builds. Put on one zero, their energies agreed within 0.13 meV per atom in nine of ten, but about one magnetic run in fifty ended in another state."}, "notes": ["A learned potential took the relaxation's first steps, and DFT finished it. No distortion of lower symmetry was looked for, except any that an order of spins or orbitals brings, so the crystal may be unstable against one.", "The hull is built from a list of measured and predicted phases of these elements, in the same method. Most of those were relaxed by a learned potential and then loosely by DFT, which in a few left the potential's cell as it was.", "In our tests the cohesive energies of 22 transition metals missed by 0.4 eV per atom on average, and a compound carries its elements' errors in proportion.", "The states at the Fermi level are averaged over about 0.1 eV.", "A label such as Zn1 counts that element's sites, in the structure's order.", "The formation energy is relative to fcc Cu, hcp Zn and fcc Al.", "Our list of phases has no other structure of this formula, so none was compared."], "values": {"formation_energy_eV_per_atom": -0.007, "energy_above_hull_meV_per_atom": 79, "cohesive_energy_eV_per_atom": 2.24, "band_gap_eV": 0.0, "states_at_fermi_level_per_eV_per_atom": 0.22, "unenhanced_sommerfeld_coefficient_mJ_per_K2_per_mol_of_atoms": 0.52, "density_g_per_cm3": 6.5, "volume_Å3_per_atom": 14.98, "magnetic_order": "none", "dimensions_of_bonding": 3, "is_polar": false, "nearest_neighbours_Å": {"Cu–Al": 2.37, "Cu–Zn": 2.53}, "neighbours": {"Cu": "2 Al at 2.37 Å and 8 Zn (4 at 2.53 and 4 at 2.59 Å)", "Zn1": "2 Cu at 2.53 Å, 7 Zn (5 at 2.60 to 2.79 and 2 at 3.18 Å) and 2 Al at 2.69 Å", "Zn2": "2 Cu at 2.59 Å, 7 Zn (5 at 2.61 to 2.79 and 2 at 3.18 Å) and 2 Al at 2.70 Å", "Al": "2 Cu at 2.37 Å (180° apart) and 8 Zn (4 at 2.69 and 4 at 2.70 Å)"}, "lowest_mixture_of_other_formulas": [{"formula": "CuZn7", "space_group": "P-6m2", "share_of_atoms": 0.333, "formation_energy_eV_per_atom": -0.048, "structure_is_from": "Alexandria"}, {"formula": "Cu3ZnAl4", "space_group": "R-3m", "share_of_atoms": 0.333, "formation_energy_eV_per_atom": -0.21, "structure_is_from": "our own calculations"}, {"formula": "Zn", "share_of_atoms": 0.333}], "energy_above_that_mixture_meV_per_atom": 79}, "structure": {"cell": {"a": 8.506, "b": 8.919, "c": 9.478}, "sites": [["Cu", "8f", 0.25, 0.25, 0.25], ["Zn", "16m", 0, 0.1457, 0.1431], ["Zn", "16n", 0.1582, 0, 0.3622], ["Al", "8e", 0.25, 0.25, 0]], "relaxed_in": "r²SCAN", "before_relaxation": {"source": "a calculated one from the Alexandria database", "space_group": "Fmmm", "cell": {"a": 8.818, "b": 8.943, "c": 9.549}, "sites": [["Cu", "8f", 0.25, 0.25, 0.25], ["Zn", "16m", 0, 0.1491, 0.1406], ["Zn", "16n", 0.1527, 0, 0.3606], ["Al", "8e", 0.25, 0.25, 0]]}}, "notes_on_the_results": {"notes": ["No lower state came from starting with parallel spins."]}, "run_times": {"relaxation_and_ground_state": ["The learned potential PET-MAD, first guess at the structure, which DFT may not use (12 atoms): 18 s on 4 vCPUs (AMD EPYC).", "r²SCAN single point, 4 runs (12 atoms): from 19 s (6×6×6 k-mesh, light settings) to 37 s (6×6×6 k-mesh, spin-polarised, light settings) on 4 vCPUs (Intel Xeon), summing to 1.9 min.", "r²SCAN single point (12 atoms, 8×8×8 k-mesh): 13 s on 16 vCPUs (Intel Xeon).", "r²SCAN relaxation, 2 runs (12 atoms): 11 s (6×6×6 k-mesh, 8 steps) and 16 s (8×8×8 k-mesh, 6 steps) on 16 vCPUs (AMD EPYC).", "r²SCAN single point with band energies (12 atoms, 245 k-points, bands at 239 k-points): 12 s on 16 vCPUs (AMD EPYC).", "Together these used 23 vCPU-minutes."]}}